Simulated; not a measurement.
{"formula": "CsPt2Se3", "space_group": "R-3m", "property": "dielectric response", "method": {"name": "r²SCAN perturbation theory for the field, and r²SCAN+rVV10 finite displacements for the vibrations, at 0 K", "program": "dft", "known_error": "In our tests against measurements, in r²SCAN, electronic permittivities over 5, in transition metals' compounds, were typically 16% too high (12 crystals), and static ones under 20 in those compounds were 13% off (10, mostly measured at room temperature)."}, "notes": ["In our tests on crystals that have gaps under 1.5 eV and no Pb or Bi, the electronic permittivity was up to 40% off.", "The indices and the reflectance, at normal incidence, hold well below the gap and above the vibrations, and the polarisability is by Clausius and Mossotti's relation. A single permittivity is a mean over directions, and the single index and the reflectance follow from the mean electronic permittivity. The principal indices are listed lowest first, and the birefringence is their spread.", "Tensors have x along a and y in the plane of a and b, and a Born tensor is that of the atom at its site's listed position, with a row for each direction of the field. An element's sites are numbered in the structure's order.", "The listed frequencies are harmonic, at Γ and transverse, with each degenerate set given once. Stability away from Γ wasn't calculated.", "The values leave out spin–orbit coupling.", "The remaining notes are on the crystal's structure and ground state.", "The gap in r²SCAN+rVV10 is typically 20 to 30% too narrow, by our tests.", "With spin–orbit coupling a gap in r²SCAN+rVV10 is usually too narrow, so it needn't be nearer the real one than the gap without."], "caution": "Some of these results are doubtful; see the notes after them.", "values": {"static_permittivity": 10.2, "electronic_permittivity": 8.37, "ionic_permittivity": 1.8, "refractive_index": 2.89, "principal_refractive_indices": [2.084, 3.223, 3.223], "birefringence": 1.139, "reflectance_below_the_gap": 0.237, "electronic_polarisability_Å3_per_formula_unit": 28.4, "static_permittivity_tensor": [[12.3, 0, 0], [0, 12.3, 0], [0, 0, 5.96]], "electronic_permittivity_tensor": [[10.4, 0, 0], [0, 10.4, 0], [0, 0, 4.34]], "born_charges_e": [{"site": "Cs", "mean": 1.38, "tensor": [[1.13, 0, 0], [0, 1.13, 0], [0, 0, 1.9]]}, {"site": "Pt1", "mean": 1.69, "tensor": [[2.65, 0, 0], [0, 2.65, 0], [0, 0, -0.24]]}, {"site": "Pt2", "mean": 0.24, "tensor": [[1.35, 0, 0], [0, -0.3, -0.85], [0, -0.7, -0.34]]}, {"site": "Se", "mean": -0.86, "tensor": [[-1.21, 0.22, -0.09], [0.22, -0.96, 0.05], [0.11, -0.06, -0.43]]}], "infrared_active_frequencies_cm-1": [40, 70, 74, 91, 96, 122, 157, 201, 218, 223, 225, 228], "permittivity_that_each_adds": [0.8, 0.38, 0.11, 0.07, 0.14, 0.02, 0.0, 0.01, 0.01, 0.0, 0.13, 0.14], "other_optical_frequencies_cm-1": [51, 70, 98, 168, 182, 183, 200, 210, 213, 222], "highest_polar_longitudinal_frequency_cm-1": 232}, "structure": {"cell": {"a": 7.399, "c": 21.166}, "sites": [["Cs", "6c", 0, 0, 0.1995], ["Pt", "3a", 0, 0, 0], ["Pt", "9e", 0.5, 0, 0], ["Se", "18h", 0.1624, 0.8376, 0.6075]], "relaxed_in": "r²SCAN+rVV10", "starting_structure": "a calculated one from the Materials Project"}, "ground_state": {"method": "r²SCAN+rVV10", "program": "dft", "energy_above_hull_meV_per_atom": 0, "magnetic_order": "none"}, "notes_on_the_results": {"notes": ["The least direct gap is only 1.19 eV in r²SCAN+rVV10, whose gaps are usually too narrow, so the electronic permittivity and the figures that grow with it may be too large. In our tests r²SCAN's ε∞ was 7% above measurement in GaAs, but 29% in Cu₂O, whose band edge has d states.", "Of the 1.80 that the ions add to the mean permittivity, 0.80 comes from the vibration at 40 cm⁻¹ (kinetic energy 70% Cs, 19% Pt and 10% Se) and 0.38 from that at 70 cm⁻¹ (59% Cs, 26% Pt and 16% Se). The polar vibrations' mean frequency, weighted by what each adds and taken over inverse squares, is 54 cm⁻¹.", "The lowest optical vibration's kinetic energy is 70% Cs, 19% Pt and 10% Se, and the highest one's 62% Se and 38% Pt.", "The structure's symmetry forbids piezoelectricity."]}, "run_times": {"this_property": ["r²SCAN+rVV10 finite-difference Γ-point phonons with their ground state (12 atoms, 108 k-points): 1.7 min on 16 vCPUs (AMD EPYC).", "r²SCAN DFPT permittivity and Born charges with their ground state (12 atoms, 108 k-points, further k-points of its own for the field's response): 61 s on 16 vCPUs (AMD EPYC).", "Together these used 43 vCPU-minutes."]}}